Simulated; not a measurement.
{"formula": "Bi3SbO7", "space_group": "P-1", "property": "large polarons", "method": {"name": "r²SCAN, by Fröhlich's model and Feynman's solution of it, from the band masses, the Born charges and the vibrations at Γ", "program": "dft", "known_error": "In our tests on six simple semiconductors and halides, the electrons' coupling lay within 20% of the value that follows from measurements in five (listed by Devreese, arXiv:cond-mat/0004497) and was half of it in CuCl (whose measured phonon we took from memory), and holes, edges of d or f bands and compounds of Pb, Bi or Po weren't tested."}, "notes": ["Spin–orbit coupling is left out. Where an edge is made of the levels of Bi or Sb, other than s levels, it can change that carrier's mass severalfold, and the other values change with the mass.", "Masses are in electron masses, at the polar phonons' energy from each band edge, and α is the Fröhlich coupling. The model leaves out short-range forces, which can trap a carrier whatever its α.", "Here k is in the reciprocal vectors of the cell that is given.", "The remaining notes are on the crystal's structure and ground state.", "With spin–orbit coupling a gap in r²SCAN is usually too narrow, so it needn't be nearer the real one than the gap without."], "caution": "Some of these results are doubtful; see the notes after them.", "structure": {"cell": {"a": 6.643, "b": 7.032, "c": 7.62, "alpha": 73.5, "beta": 89.24, "gamma": 75.84}, "sites": [["Bi", "2i", 0.2611, 0.543, 0.3678], ["Bi", "2i", 0.2647, 0.4962, 0.8777], ["Bi", "2i", 0.4883, 0.009, 0.2557], ["Sb", "1a", 0, 0, 0], ["Sb", "1b", 0, 0, 0.5], ["O", "2i", 0.0942, 0.9279, 0.2687], ["O", "2i", 0.1118, 0.7026, 0.6189], ["O", "2i", 0.1141, 0.7017, 0.0355], ["O", "2i", 0.2738, 0.0576, 0.524], ["O", "2i", 0.2741, 0.0499, 0.9424], ["O", "2i", 0.4703, 0.3775, 0.1839], ["O", "2i", 0.4722, 0.3381, 0.6371]], "relaxed_in": "r²SCAN", "starting_structure": "a measured one from the Crystallography Open Database"}, "values": {"electron_frohlich_coupling": 2.54, "electron_polaron_binding_meV": 128, "electron_polaron_mass_m_e": 1.4, "hole_frohlich_coupling": 4.46, "hole_polaron_binding_meV": 233, "hole_polaron_mass_m_e": 9.7, "mean_longitudinal_polar_phonon_meV": 49}, "ground_state": {"method": "r²SCAN", "program": "dft", "energy_above_hull_meV_per_atom": 0, "magnetic_order": "none"}, "notes_on_the_results": {"notes": ["ε∞ is 5.29 and ε₀ is 37.5, and 1/ε∞ − 1/ε₀, as a mean over directions, is 0.160. The longitudinal polar modes that screen most lie between 18 and 87 meV. One mean stands for them only roughly.", "Electrons, at a point near k = (0.28, 0.37, −0.02): the conductivity mass is 0.83, and α uses ⟨√m⟩² = 0.80. Summed over the polar modes, α is 2.54, and with a mean phonon of 49 meV the length √(ħ/2mω) is 9.9 Å. The polaron is bound by 128 meV, and its mass is 1.4.", "Holes, at a point near k = (−0.13, 0.22, 0.28): the conductivity mass is 3.0, and α uses ⟨√m⟩² = 2.5. Summed over the polar modes, α is 4.46, and with a mean phonon of 49 meV the length √(ħ/2mω) is 5.6 Å. The polaron is bound by 233 meV, and its mass is 9.7. By direction and band, the masses run from about 1.6 to 5.8 or more, so one mass stands for them only roughly. So heavy a carrier, with so short a length, may really be a small polaron, which this model doesn't describe.", "Each band within 0.12 eV of an edge is calculated out to 0.4 Å⁻¹ from it, and interpolated smoothly between the calculated directions. The conductivity mass is from the carriers' mean squared speed in those bands, by Boltzmann's weights. Their kT is set to two fifths of the phonons' energy, so that a parabolic band's current would be carried at that energy.", "For the coupling and the range of masses, a band is taken as a parabola in each direction, which understates α and the polaron's mass where it flattens further out. Where it doesn't reach the phonons' energy, the parabola is fitted where it comes nearest to that, and is rough. In the coupling, a split-off band counts by its Boltzmann factor at 300 K, or is left out if it's over 0.04 eV away and flat in some direction. A polaron's mass is the conductivity mass times the factor that Feynman's whole solution gives for the ellipsoid that best fits its band.", "The remaining notes are on the crystal's structure and ground state.", "Without spin–orbit coupling, a wide gap in r²SCAN of an oxide of Bi is typically within about 10% of the measured edge of absorption."]}, "run_times": {"this_property": ["r²SCAN DFPT Γ-point phonons, permittivity and Born charges with their ground state (22 atoms, 48 k-points, further k-points of its own for the field's response): 2.1 min on 16 vCPUs (AMD EPYC).", "r²SCAN single point with band energies, 2 runs (22 atoms, 36 k-points, bands at 393 k-points): 30 s each on 16 vCPUs (AMD EPYC).", "r²SCAN single point with band energies, 2 runs (22 atoms, 36 k-points, bands at 1 k-point): 25 to 28 s each on 4 vCPUs (AMD EPYC).", "Together these used 53 vCPU-minutes."]}}